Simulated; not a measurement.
{"material": "VSb₂ on SiGe(110)", "family": "metallic compounds on silicon and germanium", "design": {"semiconductor": "SiGe", "face": "(110)", "contact": "VSb2"}, "name": "VSb₂ on SiGe(110)", "semiconductor": "SiGe", "semiconductor_face": "(110)", "contact": "VSb2", "contact_structure": "relaxed from COD 8100157", "contact_space_group": "I4/mcm", "spin": "none, so any magnetic order is left out", "terminating_element": null, "segregated_element": null, "method": "Periodic cells of alternating semiconductor and contact, each with two interfaces and its own orientation of the contact, which takes the strain. The learned potential PET-MAD chose each cell's endings and arrangement. Our DFT code then relaxed all but the semiconductor's middle in r²SCAN (PAW, 480 eV). A barrier joins r²SCAN's Fermi level to the bulk's HSE06 band edges through the electrostatic potential in that middle, with spin–orbit coupling in the valence edge. It and the interface energy are means of the cell's two interfaces. The interface energy is against the bulk semiconductor and the strained contact, whose strain energy is the learned potential's, at the chemical potentials given, which are in the middle of any range that is left free, and against the pure element for any added atoms. That with no reservoir has each cell at the potentials that favour it least, of those that the two crystals allow. A relaxation has settled once its forces are under 0.12 eV/Å and the next step promises under 0.03 eV, or once they are under 0.35 eV/Å and two steps have gained under 0.03 eV.", "check_against_measurements": {"summary": "This method failed its comparison with measurements on such contacts. Against published barriers of 12 compound contacts on Si and Ge, half of them sputtered nitrides and most with one reading, it was 0.30 eV off (root mean square). The difference between two contacts was 0.36 eV off, which is worse than the 0.26 eV of predicting none, and had the right sign in only 7 of 18 pairs that differ by 0.2 eV or more. Three of the nitrides, including the worst miss, had an amorphous layer at the interface, which the calculation lacks, but it fails without them too. SiGe and interface energies are unchecked. So these values are this method's, and aren't known to be a real contact's.", "properties": {}}, "notes": ["every interface is clean and at 0 K; the search lets the outer 3 to 4 Å of each crystal mix, which for a reactive metal can take up most or all of the contact, as that may be only 11 Å thick", "the search is short and can miss the lowest arrangement, and the barriers have no image lowering or band bending", "the k-mesh is shifted to leave out the zone's centre, so states at a band's very edge aren't sampled; a negative barrier means that the Fermi level lies in the band, and its size is rough", "VASP supplied the band edges' small steps from the k-mesh to the true extrema, and the spin–orbit shift", "SiGe is an ordered crystal, which stands for the alloy with equal parts"], "caution": "Some of these results are doubtful; see the notes after them.", "electron_barrier_eV": 0.65, "hole_barrier_eV": 0.38, "hse06_band_gap_eV": 1.03, "interface_energy_J_per_m2": 0.92, "interface_energy_with_no_reservoir_J_per_m2": 0.94, "values_are": "means over the cells", "cells_without_a_result": 0, "barrier_standard_error_eV": 0.07, "barrier_standard_error_is": "from the 0.14 eV by which such a contact's cells usually scatter", "chemical_potentials_against_the_elements_eV": {"Si": 0.01, "Ge": 0.01, "V": -0.1, "Sb": -0.04}, "cells": [{"contact_face": "(101)", "contact_strains_percent": [6.2, -3.6], "area_angstrom2": 87.0, "formula": "Ge52Sb36Si52V16", "electron_barrier_eV": 0.77, "hole_barrier_eV": 0.27, "interface_energy_J_per_m2": 0.68, "k_mesh": [4, 2, 1], "largest_force_eV_per_angstrom": 0.11, "relaxation_settled": true, "thickest_mixed_layer_angstrom": 0.0, "contact_atoms": 52, "contact_atoms_over_3.6_angstrom_from_the_semiconductors": 36, "structure_from_the_learned_potential": {"lattice_angstrom": [[3.921, 5.545, 0.0], [-11.762, 5.545, 0.0], [-1.419, 1.303, 38.797]], "species": ["Sb", "Sb", "Sb", "V", "V", "V", "Sb", "Sb", "Sb", "Sb", "Sb", "Sb", "V", "V", "Sb", "Sb", "Sb", "Ge", "Si", "Ge", "Si", "Si", "Si", "Ge", "Ge", "Ge", "Ge", "Si", "Si", "Ge", "Ge", "Si", "Si", "Si", "Si", "Si", "Si", "Ge", "Ge", "Ge", "Ge", "Si", "Si", "Si", "Si", "Ge", "Ge", "Ge", "Ge", "Si", "Si", "Si", "Si", "Ge", "Ge", "Ge", "Ge", "Si", "Si", "Si", "Si", "Ge", "Ge", "Ge", "Ge", "Si", "Si", "Si", "Si", "Ge", "Ge", "Ge", "Ge", "Si", "Si", "Si", "Si", "Ge", "Ge", "Ge", "Ge", "Si", "Si", "Si", "Si", "Ge", "Ge", "Ge", "Ge", "Si", "Si", "Si", "Si", "Ge", "Ge", "Ge", "Ge", "Ge", "Ge", "Ge", "Ge", "Si", "Si", "Si", "Si", "Ge", "Si", "Si", "Ge", "Si", "Si", "Ge", "Ge", "Ge", "Ge", "Ge", "Si", "Si", "Ge", "Si", "Si", "Sb", "Sb", "Sb", "V", "V", "Sb", "Sb", "Sb", "Sb", "Sb", "Sb", "V", "V", "V", "Sb", "Sb", "Sb", "Sb", "Sb", "Sb", "V", "V", "V", "Sb", "Sb", "Sb", "Sb", "Sb", "Sb", "V", "V", "V", "Sb", "Sb", "Sb"], "cartesian_positions_angstrom": [[-7.384, 5.748, -16.673], [-2.125, 5.725, -16.611], [3.044, 5.831, -16.551], [-4.78, 6.603, -16.358], [-10.058, 6.474, -16.24], [0.441, 6.586, -16.195], [-4.833, 3.506, -15.753], [0.409, 3.52, -15.71], [-6.157, 9.075, -15.732], [-3.416, 8.268, -14.582], [-8.7, 8.091, -14.449], [-2.142, 2.824, -14.391], [-3.539, 5.429, -14.302], [-8.493, 5.267, -14.25], [-5.999, 6.271, -13.63], [-0.977, 6.237, -13.513], [-10.901, 6.121, -13.393], [-7.871, 4.125, -11.946], [1.829, 2.792, -11.907], [-3.916, 4.353, -11.921], [-1.81, 8.287, -11.825], [-5.879, 8.198, -11.768], [-1.994, 2.909, -11.754], [-0.056, 4.303, -11.752], [-7.826, 9.633, -11.707], [-9.787, 6.948, -9.871], [-1.929, 1.382, -9.866], [-7.863, 5.483, -9.886], [-3.913, 5.565, -9.844], [-1.948, 6.965, -9.81], [-5.908, 6.877, -9.778], [-7.816, 11.076, -9.785], [0.011, 5.579, -9.753], [-1.945, 2.771, -7.885], [-9.79, 8.305, -7.869], [-5.893, 8.296, -7.841], [-1.96, 8.342, -7.854], [-3.902, 4.17, -7.879], [-7.863, 4.158, -7.871], [0.019, 4.157, -7.827], [-7.836, 9.703, -7.818], [-7.844, 5.535, -5.894], [-3.911, 5.538, -5.896], [-0.001, 0.008, -5.871], [0.002, 5.551, -5.876], [-5.878, 6.92, -5.877], [-1.957, 6.943, -5.892], [-9.795, 6.931, -5.89], [-1.958, 1.397, -5.899], [-5.881, 8.317, -3.921], [-5.881, 2.772, -3.921], [1.96, 2.772, -3.921], [-1.96, 2.772, -3.921], [-7.841, 4.158, -3.921], [-3.921, 4.158, -3.921], [-7.841, 9.703, -3.921], [0.0, 4.158, -3.921], [-7.841, 5.545, -1.96], [-3.921, 5.545, -1.96], [0.0, 0.0, -1.96], [0.0, 5.545, -1.96], [-5.881, 6.931, -1.96], [-1.96, 6.931, -1.96], [-9.802, 6.931, -1.96], [-1.96, 1.386, -1.96], [-5.881, 8.317, 0.0], [-5.881, 2.772, 0.0], [1.96, 2.772, 0.0], [-1.96, 2.772, 0.0], [-7.841, 4.158, 0.0], [-3.921, 4.158, 0.0], [-7.841, 9.703, 0.0], [0.0, 4.158, 0.0], [-7.841, 5.545, 1.96], [-3.921, 5.545, 1.96], [0.0, 0.0, 1.96], [0.0, 5.545, 1.96], [-5.881, 6.931, 1.96], [-1.96, 6.931, 1.96], [-9.802, 6.931, 1.96], [-1.96, 1.386, 1.96], [-5.881, 8.317, 3.921], [-5.881, 2.772, 3.921], [1.96, 2.772, 3.921], [-1.96, 2.772, 3.921], [-7.841, 4.158, 3.921], [-3.921, 4.158, 3.921], [-7.841, 9.703, 3.921], [0.0, 4.158, 3.921], [-7.844, 5.559, 5.874], [-3.926, 5.543, 5.888], [-0.002, -0.014, 5.89], [-0.002, 5.534, 5.894], [-5.875, 6.94, 5.899], [-1.959, 6.924, 5.874], [-9.812, 6.937, 5.9], [-1.962, 1.38, 5.875], [-7.837, 9.663, 7.841], [-7.832, 4.179, 7.831], [-0.014, 4.156, 7.872], [-3.936, 4.167, 7.864], [-1.978, 2.773, 7.829], [-1.972, 8.317, 7.828], [-5.855, 8.306, 7.889], [-9.82, 8.298, 7.892], [-1.966, 1.342, 9.742], [-7.809, 5.608, 9.763], [-7.853, 11.039, 9.796], [-1.992, 6.951, 9.798], [-0.036, 5.561, 9.834], [-3.934, 5.526, 9.869], [-9.814, 6.902, 9.858], [-5.855, 7.002, 9.922], [0.032, 4.036, 11.681], [-7.84, 4.281, 11.732], [-7.999, 9.694, 11.781], [-1.999, 8.362, 11.759], [-1.867, 2.594, 11.765], [-3.788, 4.061, 11.836], [-9.838, 8.111, 11.965], [-5.846, 8.361, 12.023], [-2.802, 6.422, 13.401], [-0.977, 0.754, 13.504], [-7.719, 6.304, 13.605], [-5.22, 7.285, 14.247], [-10.18, 7.109, 14.294], [0.209, 4.143, 14.386], [-5.052, 4.481, 14.432], [-6.349, 9.83, 14.549], [-2.363, 3.474, 15.692], [-8.858, 9.032, 15.74], [-3.635, 9.029, 15.738], [1.536, 5.95, 16.187], [-3.649, 6.06, 16.242], [-8.919, 5.953, 16.356], [-1.063, 6.718, 16.528], [0.186, 1.274, 16.61], [-6.317, 6.807, 16.671], [0.222, 3.946, 17.919], [-4.948, 3.887, 17.915], [-6.282, 9.493, 17.978], [2.84, 4.785, 18.275], [-2.358, 4.779, 18.288], [-7.542, 4.747, 18.331], [-2.426, 1.76, 18.718], [-3.686, 7.299, 18.733], [-8.975, 7.334, 18.751], [-0.942, 6.535, 20.065], [-6.157, 6.515, 20.043], [0.32, 0.998, 20.064], [-1.009, 3.514, 20.495], [-6.202, 3.509, 20.516], [-7.585, 9.098, 20.459], [-3.581, 4.359, 20.86], [-8.838, 4.36, 20.813], [1.583, 4.412, 20.875]]}, "structure_relaxed_in_r2scan": {"lattice_angstrom": [[3.921, 5.545, 0.0], [-11.762, 5.545, 0.0], [-1.513, 1.383, 38.751]], "species": ["Sb", "Sb", "Sb", "V", "V", "V", "Sb", "Sb", "Sb", "Sb", "Sb", "Sb", "V", "V", "Sb", "Sb", "Sb", "Ge", "Si", "Ge", "Si", "Si", "Si", "Ge", "Ge", "Ge", "Ge", "Si", "Si", "Ge", "Ge", "Si", "Si", "Si", "Si", "Si", "Si", "Ge", "Ge", "Ge", "Ge", "Si", "Si", "Si", "Si", "Ge", "Ge", "Ge", "Ge", "Si", "Si", "Si", "Si", "Ge", "Ge", "Ge", "Ge", "Si", "Si", "Si", "Si", "Ge", "Ge", "Ge", "Ge", "Si", "Si", "Si", "Si", "Ge", "Ge", "Ge", "Ge", "Si", "Si", "Si", "Si", "Ge", "Ge", "Ge", "Ge", "Si", "Si", "Si", "Si", "Ge", "Ge", "Ge", "Ge", "Si", "Si", "Si", "Si", "Ge", "Ge", "Ge", "Ge", "Ge", "Ge", "Ge", "Ge", "Si", "Si", "Si", "Si", "Ge", "Si", "Si", "Ge", "Si", "Si", "Ge", "Ge", "Ge", "Ge", "Ge", "Si", "Si", "Ge", "Si", "Si", "Sb", "Sb", "Sb", "V", "V", "Sb", "Sb", "Sb", "Sb", "Sb", "Sb", "V", "V", "V", "Sb", "Sb", "Sb", "Sb", "Sb", "Sb", "V", "V", "V", "Sb", "Sb", "Sb", "Sb", "Sb", "Sb", "V", "V", "V", "Sb", "Sb", "Sb"], "cartesian_positions_angstrom": [[-7.352, 5.738, -16.682], [-2.092, 5.73, -16.633], [3.057, 5.802, -16.476], [-4.756, 6.587, -16.351], [-10.032, 6.449, -16.246], [0.451, 6.586, -16.178], [-4.82, 3.555, -15.771], [0.399, 3.504, -15.741], [-6.151, 9.08, -15.715], [-3.434, 8.304, -14.61], [-8.748, 8.114, -14.496], [-2.165, 2.838, -14.4], [-3.529, 5.502, -14.303], [-8.494, 5.32, -14.256], [-5.994, 6.289, -13.671], [-0.983, 6.27, -13.472], [-10.873, 6.109, -13.342], [-7.91, 4.102, -11.949], [1.838, 2.82, -11.898], [-3.909, 4.369, -11.914], [-1.807, 8.31, -11.771], [-5.882, 8.165, -11.724], [-1.994, 2.919, -11.736], [-0.068, 4.312, -11.742], [-7.813, 9.611, -11.671], [-9.79, 6.961, -9.865], [-1.928, 1.377, -9.859], [-7.883, 5.463, -9.869], [-3.909, 5.567, -9.822], [-1.955, 6.976, -9.777], [-5.924, 6.845, -9.753], [-7.807, 11.08, -9.763], [0.004, 5.588, -9.74], [-1.947, 2.773, -7.88], [-9.792, 8.318, -7.863], [-5.904, 8.289, -7.829], [-1.963, 8.351, -7.831], [-3.904, 4.169, -7.87], [-7.876, 4.147, -7.859], [0.015, 4.16, -7.827], [-7.836, 9.706, -7.808], [-7.852, 5.532, -5.891], [-3.912, 5.538, -5.892], [-0.001, 0.009, -5.865], [0.001, 5.549, -5.873], [-5.884, 6.914, -5.873], [-1.959, 6.943, -5.885], [-9.797, 6.935, -5.89], [-1.959, 1.397, -5.898], [-5.881, 8.317, -3.921], [-5.881, 2.772, -3.921], [1.96, 2.772, -3.921], [-1.96, 2.772, -3.921], [-7.841, 4.158, -3.921], [-3.921, 4.158, -3.921], [-7.841, 9.703, -3.921], [0.0, 4.158, -3.921], [-7.841, 5.545, -1.96], [-3.921, 5.545, -1.96], [0.0, 0.0, -1.96], [0.0, 5.545, -1.96], [-5.881, 6.931, -1.96], [-1.96, 6.931, -1.96], [-9.802, 6.931, -1.96], [-1.96, 1.386, -1.96], [-5.881, 8.317, 0.0], [-5.881, 2.772, 0.0], [1.96, 2.772, 0.0], [-1.96, 2.772, 0.0], [-7.841, 4.158, 0.0], [-3.921, 4.158, 0.0], [-7.841, 9.703, 0.0], [0.0, 4.158, 0.0], [-7.841, 5.545, 1.96], [-3.921, 5.545, 1.96], [0.0, 0.0, 1.96], [0.0, 5.545, 1.96], [-5.881, 6.931, 1.96], [-1.96, 6.931, 1.96], [-9.802, 6.931, 1.96], [-1.96, 1.386, 1.96], [-5.881, 8.317, 3.921], [-5.881, 2.772, 3.921], [1.96, 2.772, 3.921], [-1.96, 2.772, 3.921], [-7.841, 4.158, 3.921], [-3.921, 4.158, 3.921], [-7.841, 9.703, 3.921], [0.0, 4.158, 3.921], [-7.836, 5.563, 5.872], [-3.923, 5.543, 5.886], [0.003, -0.014, 5.885], [0.0, 5.537, 5.891], [-5.868, 6.946, 5.897], [-1.958, 6.925, 5.872], [-9.808, 6.939, 5.898], [-1.958, 1.382, 5.874], [-7.83, 9.66, 7.825], [-7.816, 4.192, 7.828], [-0.005, 4.159, 7.868], [-3.926, 4.161, 7.856], [-1.967, 2.774, 7.827], [-1.965, 8.322, 7.817], [-5.837, 8.324, 7.876], [-9.813, 8.302, 7.884], [-1.947, 1.338, 9.731], [-7.786, 5.639, 9.75], [-7.834, 11.032, 9.771], [-1.988, 6.951, 9.777], [-0.024, 5.567, 9.83], [-3.92, 5.527, 9.845], [-9.807, 6.906, 9.845], [-5.828, 7.027, 9.907], [0.05, 4.022, 11.682], [-7.818, 4.308, 11.706], [-7.981, 9.664, 11.739], [-1.987, 8.379, 11.728], [-1.843, 2.591, 11.751], [-3.781, 4.045, 11.806], [-9.827, 8.095, 11.963], [-5.784, 8.372, 12.027], [-2.826, 6.412, 13.351], [-0.964, 0.716, 13.467], [-7.705, 6.265, 13.659], [-5.202, 7.212, 14.255], [-10.17, 7.025, 14.297], [0.242, 4.112, 14.41], [-4.975, 4.415, 14.5], [-6.324, 9.769, 14.586], [-2.341, 3.468, 15.732], [-8.856, 8.968, 15.758], [-3.619, 8.99, 15.739], [1.542, 5.929, 16.179], [-3.652, 6.074, 16.253], [-8.93, 5.937, 16.35], [-1.06, 6.707, 16.479], [0.166, 1.242, 16.633], [-6.334, 6.787, 16.687], [0.201, 3.921, 17.938], [-4.953, 3.87, 17.904], [-6.297, 9.479, 17.956], [2.816, 4.8, 18.276], [-2.383, 4.784, 18.284], [-7.54, 4.742, 18.337], [-2.439, 1.754, 18.72], [-3.715, 7.313, 18.705], [-9.002, 7.351, 18.724], [-0.985, 6.586, 20.037], [-6.186, 6.544, 20.036], [0.291, 1.028, 20.056], [-1.046, 3.561, 20.472], [-6.242, 3.545, 20.481], [-7.655, 9.168, 20.424], [-3.63, 4.421, 20.813], [-8.893, 4.418, 20.805], [1.523, 4.479, 20.846]]}}, {"contact_face": "(101)", "contact_strains_percent": [5.1, -2.5], "area_angstrom2": 87.0, "formula": "Ge53Sb36Si52V17", "electron_barrier_eV": 0.64, "hole_barrier_eV": 0.39, "interface_energy_J_per_m2": 0.95, "rough_electron_barriers_at_the_semiconductors_upper_and_lower_faces_from_the_field_in_its_middle_eV": [0.73, 0.56], "k_mesh": [6, 2, 1], "largest_force_eV_per_angstrom": 0.049, "relaxation_settled": true, "thickest_mixed_layer_angstrom": 0.0, "contact_atoms": 53, "contact_atoms_over_3.6_angstrom_from_the_semiconductors": 35, "structure_from_the_learned_potential": {"lattice_angstrom": [[0.0, 5.545, 0.0], [-15.682, 0.0, 0.0], [3.303, 0.2, 38.929]], "species": ["Sb", "Sb", "Sb", "V", "V", "V", "Sb", "Sb", "Sb", "Sb", "Sb", "V", "V", "Sb", "Sb", "Sb", "Sb", "Ge", "Ge", "Si", "Ge", "Si", "Si", "Si", "Ge", "Si", "Si", "Ge", "Ge", "Ge", "Si", "Ge", "Si", "Si", "Si", "Ge", "Ge", "Ge", "Si", "Si", "Ge", "Si", "Si", "Si", "Si", "Ge", "Ge", "Ge", "Ge", "Si", "Si", "Si", "Si", "Ge", "Ge", "Ge", "Ge", "Si", "Si", "Si", "Si", "Ge", "Ge", "Ge", "Ge", "Si", "Si", "Si", "Si", "Ge", "Ge", "Ge", "Ge", "Si", "Si", "Si", "Si", "Ge", "Ge", "Ge", "Ge", "Si", "Si", "Si", "Si", "Ge", "Ge", "Ge", "Ge", "Si", "Si", "Si", "Si", "Ge", "Ge", "Ge", "Ge", "Si", "Ge", "Ge", "Si", "Ge", "Ge", "Si", "Si", "Ge", "Si", "Ge", "Si", "Si", "Ge", "Si", "Ge", "Si", "Si", "Ge", "Ge", "Ge", "Ge", "Si", "Si", "Ge", "Sb", "Sb", "Sb", "Sb", "V", "V", "V", "Sb", "Sb", "Sb", "Sb", "Sb", "V", "V", "V", "Sb", "Sb", "Sb", "Sb", "Sb", "Sb", "V", "V", "V", "Sb", "Sb", "Sb", "Sb", "Sb", "Sb", "V", "V", "V", "Sb", "Sb", "Sb"], "cartesian_positions_angstrom": [[-11.624, 1.266, -16.707], [-6.359, 5.037, -16.662], [-1.129, 3.175, -16.483], [-0.432, 0.244, -16.338], [-10.863, 3.993, -16.254], [-5.553, 2.214, -16.242], [-3.239, 0.592, -15.971], [-8.414, 2.348, -15.779], [-13.807, 4.202, -15.624], [-9.073, 5.326, -14.515], [-3.997, 3.82, -14.501], [-11.758, 5.375, -14.352], [-6.733, 3.861, -14.212], [-13.923, 1.612, -13.901], [-10.874, 2.438, -13.917], [-5.842, 1.036, -13.797], [-0.856, 0.513, -13.458], [-7.83, 4.148, -11.911], [-11.823, 4.534, -11.869], [-5.808, 2.714, -11.831], [-3.701, 3.863, -11.815], [-13.674, 2.988, -11.71], [-1.72, 2.498, -11.748], [-9.913, 3.028, -11.591], [-0.04, 4.196, -11.657], [-7.844, 5.534, -9.93], [-3.867, 5.464, -9.931], [-5.858, 1.312, -9.875], [-9.814, 1.404, -9.834], [-13.758, 1.491, -9.788], [-11.815, 0.11, -9.776], [-1.925, 1.313, -9.708], [-15.652, 5.536, -9.688], [-5.876, 2.739, -7.909], [-9.791, 2.787, -7.866], [-7.827, 4.165, -7.92], [-3.931, 4.151, -7.898], [-11.756, 4.189, -7.859], [-1.969, 2.778, -7.817], [-13.711, 2.796, -7.793], [-15.669, 4.144, -7.761], [-11.742, 0.002, -5.88], [-7.833, -0.011, -5.916], [-3.936, -0.011, -5.907], [-0.004, 0.022, -5.848], [-13.704, 1.378, -5.865], [-9.785, 1.397, -5.896], [-5.884, 1.393, -5.904], [-1.978, 1.381, -5.87], [-9.802, 2.772, -3.921], [-5.881, 2.772, -3.921], [-1.96, 2.772, -3.921], [-13.722, 2.772, -3.921], [-11.762, 4.158, -3.921], [-7.841, 4.158, -3.921], [-3.921, 4.158, -3.921], [0.0, 4.158, -3.921], [-7.841, 0.0, -1.96], [-3.921, 0.0, -1.96], [0.0, 0.0, -1.96], [-11.762, 0.0, -1.96], [-9.802, 1.386, -1.96], [-5.881, 1.386, -1.96], [-1.96, 1.386, -1.96], [-13.722, 1.386, -1.96], [-5.881, 2.772, 0.0], [-1.96, 2.772, 0.0], [-13.722, 2.772, 0.0], [-9.802, 2.772, 0.0], [-7.841, 4.158, 0.0], [-3.921, 4.158, 0.0], [0.0, 4.158, 0.0], [-11.762, 4.158, 0.0], [-3.921, 0.0, 1.96], [0.0, 0.0, 1.96], [-11.762, 0.0, 1.96], [-7.841, 0.0, 1.96], [-5.881, 1.386, 1.96], [-1.96, 1.386, 1.96], [-13.722, 1.386, 1.96], [-9.802, 1.386, 1.96], [-1.96, 2.772, 3.921], [-13.722, 2.772, 3.921], [-9.802, 2.772, 3.921], [-5.881, 2.772, 3.921], [-3.921, 4.158, 3.921], [0.0, 4.158, 3.921], [-11.762, 4.158, 3.921], [-7.841, 4.158, 3.921], [-0.016, -0.012, 5.907], [-11.787, 0.002, 5.878], [-7.844, 0.002, 5.866], [-3.892, -0.003, 5.898], [-1.953, 1.41, 5.933], [-13.744, 1.393, 5.907], [-9.814, 1.371, 5.859], [-5.862, 1.368, 5.848], [-5.855, 2.802, 7.753], [-7.852, 4.13, 7.797], [-11.784, 4.148, 7.83], [-9.829, 2.766, 7.8], [-3.89, 4.173, 7.885], [-0.017, 4.172, 7.905], [-13.744, 2.765, 7.898], [-1.959, 2.741, 7.976], [-5.898, 1.399, 9.654], [-7.844, 0.029, 9.7], [-9.819, 1.348, 9.729], [-11.77, 5.506, 9.806], [-15.666, 5.562, 9.883], [-13.687, 1.368, 9.866], [-3.944, 5.538, 9.889], [-1.978, 1.38, 10.031], [-9.813, 2.881, 11.551], [-6.126, 2.79, 11.564], [-15.592, 3.981, 11.659], [-7.929, 4.383, 11.751], [-11.803, 4.117, 11.758], [-4.067, 4.061, 11.816], [-13.64, 2.532, 11.995], [-1.952, 2.8, 12.052], [-6.485, 0.995, 13.14], [-3.896, 0.518, 13.854], [-9.088, 2.314, 13.958], [-14.418, 4.615, 13.97], [-11.114, 5.349, 14.148], [-3.098, 3.324, 14.248], [-8.198, 5.173, 14.322], [-13.694, 1.736, 14.433], [-0.696, 1.788, 14.538], [-5.888, 3.546, 14.745], [-11.745, 2.952, 15.795], [-1.362, 4.761, 15.816], [-6.647, 1.106, 16.119], [-14.665, 3.128, 16.342], [-4.216, 4.931, 16.428], [-9.468, 1.341, 16.516], [-3.428, 2.083, 16.705], [-8.674, 4.033, 16.78], [-13.895, 0.307, 16.79], [-6.099, 3.862, 18.135], [-0.872, 2.031, 18.041], [-11.327, 5.697, 18.079], [-10.55, 2.871, 18.45], [-5.269, 0.986, 18.518], [-0.13, 4.775, 18.478], [-8.125, 1.192, 18.9], [-2.884, 4.857, 18.82], [-13.332, 3.049, 18.833], [-8.918, 4.295, 20.246], [-3.594, 2.435, 20.225], [-14.103, 0.596, 20.183], [-11.696, 4.485, 20.615], [-6.388, 2.544, 20.563], [-1.232, 0.761, 20.5], [-10.947, 1.683, 21.041], [-5.644, 5.296, 20.986], [-0.368, 3.488, 20.979]]}, "structure_relaxed_in_r2scan": {"lattice_angstrom": [[0.0, 5.545, 0.0], [-15.682, 0.0, 0.0], [3.34, 0.082, 38.835]], "species": ["Sb", "Sb", "Sb", "V", "V", "V", "Sb", "Sb", "Sb", "Sb", "Sb", "V", "V", "Sb", "Sb", "Sb", "Sb", "Ge", "Ge", "Si", "Ge", "Si", "Si", "Si", "Ge", "Si", "Si", "Ge", "Ge", "Ge", "Si", "Ge", "Si", "Si", "Si", "Ge", "Ge", "Ge", "Si", "Si", "Ge", "Si", "Si", "Si", "Si", "Ge", "Ge", "Ge", "Ge", "Si", "Si", "Si", "Si", "Ge", "Ge", "Ge", "Ge", "Si", "Si", "Si", "Si", "Ge", "Ge", "Ge", "Ge", "Si", "Si", "Si", "Si", "Ge", "Ge", "Ge", "Ge", "Si", "Si", "Si", "Si", "Ge", "Ge", "Ge", "Ge", "Si", "Si", "Si", "Si", "Ge", "Ge", "Ge", "Ge", "Si", "Si", "Si", "Si", "Ge", "Ge", "Ge", "Ge", "Si", "Ge", "Ge", "Si", "Ge", "Ge", "Si", "Si", "Ge", "Si", "Ge", "Si", "Si", "Ge", "Si", "Ge", "Si", "Si", "Ge", "Ge", "Ge", "Ge", "Si", "Si", "Ge", "Sb", "Sb", "Sb", "Sb", "V", "V", "V", "Sb", "Sb", "Sb", "Sb", "Sb", "V", "V", "V", "Sb", "Sb", "Sb", "Sb", "Sb", "Sb", "V", "V", "V", "Sb", "Sb", "Sb", "Sb", "Sb", "Sb", "V", "V", "V", "Sb", "Sb", "Sb"], "cartesian_positions_angstrom": [[-11.617, 1.234, -16.663], [-6.348, 5.047, -16.649], [-1.112, 3.207, -16.455], [-0.435, 0.277, -16.33], [-10.814, 3.93, -16.276], [-5.559, 2.254, -16.25], [-3.242, 0.65, -15.918], [-8.41, 2.344, -15.719], [-13.746, 4.168, -15.643], [-9.093, 5.276, -14.528], [-3.948, 3.847, -14.511], [-11.759, 5.393, -14.292], [-6.687, 3.878, -14.18], [-13.82, 1.6, -13.798], [-10.846, 2.427, -13.891], [-5.927, 1.062, -13.807], [-0.79, 0.589, -13.433], [-7.837, 4.1, -11.899], [-11.795, 4.545, -11.829], [-5.809, 2.668, -11.78], [-3.739, 3.863, -11.812], [-13.67, 3.043, -11.652], [-1.714, 2.527, -11.74], [-9.916, 2.99, -11.555], [-0.049, 4.245, -11.646], [-7.853, 5.502, -9.918], [-3.869, 5.475, -9.906], [-5.878, 1.289, -9.827], [-9.82, 1.381, -9.797], [-13.768, 1.507, -9.767], [-11.829, 0.108, -9.741], [-1.928, 1.334, -9.702], [-15.662, 5.554, -9.664], [-5.878, 2.737, -7.885], [-9.794, 2.78, -7.847], [-7.834, 4.151, -7.903], [-3.933, 4.144, -7.886], [-11.763, 4.18, -7.842], [-1.968, 2.785, -7.807], [-13.72, 2.799, -7.774], [-15.673, 4.148, -7.754], [-11.747, -0.001, -5.873], [-7.836, -0.012, -5.911], [-3.936, -0.01, -5.904], [-0.008, 0.022, -5.844], [-13.709, 1.374, -5.86], [-9.792, 1.391, -5.885], [-5.887, 1.387, -5.892], [-1.98, 1.382, -5.867], [-9.802, 2.772, -3.921], [-5.881, 2.772, -3.921], [-1.96, 2.772, -3.921], [-13.722, 2.772, -3.921], [-11.762, 4.158, -3.921], [-7.841, 4.158, -3.921], [-3.921, 4.158, -3.921], [0.0, 4.158, -3.921], [-7.841, 0.0, -1.96], [-3.921, 0.0, -1.96], [0.0, 0.0, -1.96], [-11.762, 0.0, -1.96], [-9.802, 1.386, -1.96], [-5.881, 1.386, -1.96], [-1.96, 1.386, -1.96], [-13.722, 1.386, -1.96], [-5.881, 2.772, 0.0], [-1.96, 2.772, 0.0], [-13.722, 2.772, 0.0], [-9.802, 2.772, 0.0], [-7.841, 4.158, 0.0], [-3.921, 4.158, 0.0], [0.0, 4.158, 0.0], [-11.762, 4.158, 0.0], [-3.921, 0.0, 1.96], [0.0, 0.0, 1.96], [-11.762, 0.0, 1.96], [-7.841, 0.0, 1.96], [-5.881, 1.386, 1.96], [-1.96, 1.386, 1.96], [-13.722, 1.386, 1.96], [-9.802, 1.386, 1.96], [-1.96, 2.772, 3.921], [-13.722, 2.772, 3.921], [-9.802, 2.772, 3.921], [-5.881, 2.772, 3.921], [-3.921, 4.158, 3.921], [0.0, 4.158, 3.921], [-11.762, 4.158, 3.921], [-7.841, 4.158, 3.921], [-0.012, -0.003, 5.894], [-11.78, 0.008, 5.868], [-7.84, 0.005, 5.863], [-3.893, 0.005, 5.891], [-1.952, 1.413, 5.928], [-13.742, 1.397, 5.897], [-9.809, 1.37, 5.853], [-5.863, 1.373, 5.852], [-5.855, 2.804, 7.758], [-7.85, 4.127, 7.787], [-11.77, 4.149, 7.805], [-9.822, 2.764, 7.786], [-3.897, 4.183, 7.877], [-0.017, 4.182, 7.882], [-13.736, 2.783, 7.87], [-1.961, 2.764, 7.957], [-5.91, 1.403, 9.666], [-7.842, 0.018, 9.684], [-9.816, 1.343, 9.706], [-11.769, 5.506, 9.768], [-15.653, 5.593, 9.841], [-13.67, 1.389, 9.821], [-3.94, 5.562, 9.87], [-1.976, 1.408, 10.013], [-9.813, 2.868, 11.528], [-6.12, 2.79, 11.588], [-15.57, 4.007, 11.608], [-7.942, 4.387, 11.752], [-11.802, 4.098, 11.702], [-4.056, 4.052, 11.768], [-13.652, 2.527, 11.946], [-1.938, 2.862, 12.001], [-6.489, 0.927, 13.133], [-3.871, 0.512, 13.82], [-9.092, 2.368, 13.961], [-14.47, 4.646, 13.934], [-11.24, 5.423, 14.056], [-3.167, 3.325, 14.273], [-8.241, 5.195, 14.334], [-13.695, 1.714, 14.379], [-0.698, 1.863, 14.548], [-5.91, 3.615, 14.735], [-11.772, 3.008, 15.763], [-1.325, 4.76, 15.727], [-6.628, 1.096, 16.059], [-14.687, 3.174, 16.358], [-4.173, 4.89, 16.4], [-9.492, 1.311, 16.475], [-3.447, 2.056, 16.703], [-8.712, 4.045, 16.765], [-13.888, 0.343, 16.735], [-6.089, 3.8, 18.068], [-0.877, 1.969, 18.008], [-11.333, 5.686, 18.042], [-10.536, 2.845, 18.432], [-5.25, 0.942, 18.472], [-0.076, 4.71, 18.412], [-8.134, 1.151, 18.864], [-2.851, 4.82, 18.788], [-13.348, 3.039, 18.799], [-8.878, 4.222, 20.187], [-3.568, 2.391, 20.151], [-14.063, 0.559, 20.113], [-11.709, 4.468, 20.551], [-6.378, 2.499, 20.508], [-1.204, 0.719, 20.47], [-10.908, 1.645, 21.004], [-5.608, 5.249, 20.918], [-0.334, 3.461, 20.934]]}}, {"contact_face": "(100)", "contact_strains_percent": [-0.5, -0.6], "area_angstrom2": 108.7, "formula": "Ge65Sb44Si65V18", "electron_barrier_eV": 0.5, "hole_barrier_eV": 0.53, "interface_energy_J_per_m2": 1.11, "k_mesh": [6, 2, 1], "largest_force_eV_per_angstrom": 0.081, "relaxation_settled": true, "thickest_mixed_layer_angstrom": 2.1, "contact_atoms": 62, "contact_atoms_over_3.6_angstrom_from_the_semiconductors": 39, "structure_from_the_learned_potential": {"lattice_angstrom": [[0.0, 5.545, 0.0], [-19.603, 0.0, 0.0], [-4.468, 2.744, 38.711]], "species": ["Sb", "Sb", "Sb", "Sb", "Sb", "Sb", "V", "V", "V", "V", "V", "V", "Sb", "Sb", "Sb", "Sb", "Sb", "Sb", "Sb", "Sb", "Ge", "Sb", "Ge", "Sb", "Si", "Si", "Si", "Ge", "Si", "Ge", "Si", "Ge", "Ge", "Si", "Si", "Si", "Ge", "Ge", "Ge", "Ge", "Si", "Si", "Si", "Ge", "Si", "Si", "Si", "Ge", "Si", "Ge", "Ge", "Ge", "Si", "Si", "Si", "Si", "Si", "Ge", "Ge", "Ge", "Ge", "Ge", "Si", "Si", "Si", "Si", "Si", "Ge", "Ge", "Ge", "Ge", "Ge", "Si", "Si", "Si", "Si", "Si", "Ge", "Ge", "Ge", "Ge", "Ge", "Si", "Si", "Si", "Si", "Si", "Ge", "Ge", "Ge", "Ge", "Ge", "Si", "Si", "Si", "Si", "Si", "Ge", "Ge", "Ge", "Ge", "Ge", "Si", "Si", "Si", "Si", "Si", "Ge", "Ge", "Ge", "Ge", "Ge", "Si", "Si", "Si", "Si", "Si", "Ge", "Ge", "Ge", "Ge", "Ge", "Ge", "Ge", "Ge", "Si", "Ge", "Ge", "Si", "Si", "Si", "Si", "Si", "Ge", "Si", "Ge", "Si", "Ge", "Si", "Si", "Ge", "Ge", "Ge", "Ge", "Si", "Si", "Ge", "Si", "Ge", "Si", "Ge", "Si", "Sb", "Sb", "Sb", "Sb", "Sb", "Sb", "Sb", "Sb", "Sb", "Sb", "V", "V", "V", "V", "V", "V", "Sb", "Sb", "Sb", "Sb", "Sb", "Sb", "Sb", "Sb", "Sb", "Sb", "Sb", "Sb", "V", "V", "V", "V", "V", "V", "Sb", "Sb", "Sb", "Sb", "Sb", "Sb"], "cartesian_positions_angstrom": [[-17.093, 1.976, -17.142], [-8.527, 4.775, -17.241], [-10.541, 1.971, -16.971], [-15.044, 4.754, -16.964], [-4.002, 1.956, -16.994], [-2.009, 4.753, -16.993], [-12.814, 0.577, -16.236], [-12.794, 3.399, -16.215], [-6.208, 3.482, -16.214], [-6.188, 0.377, -16.219], [-19.356, 0.687, -16.085], [-19.368, 3.312, -16.061], [-17.198, 4.684, -14.998], [-4.145, 4.709, -14.884], [-1.783, 1.998, -14.646], [-14.049, 1.938, -14.345], [-11.586, 4.846, -14.343], [-8.064, 4.637, -14.289], [-17.543, 1.895, -14.14], [-9.33, 1.85, -14.087], [-0.344, 4.86, -14.069], [-6.361, 1.876, -14.037], [-3.886, 4.187, -12.017], [-15.607, 4.463, -11.992], [-1.938, 2.747, -11.946], [-13.69, 2.716, -11.85], [-0.102, 4.178, -11.768], [-11.73, 4.084, -11.774], [-9.728, 2.77, -11.661], [-17.716, 2.857, -11.648], [-5.824, 2.82, -11.684], [-7.785, 4.169, -11.616], [-1.995, 1.4, -9.923], [-3.891, 5.477, -9.935], [-0.043, 5.56, -9.869], [-11.772, 5.535, -9.846], [-13.714, 1.404, -9.818], [-5.817, 1.35, -9.798], [-9.805, 1.355, -9.757], [-17.655, 1.353, -9.731], [-7.813, 5.59, -9.739], [-15.664, 5.574, -9.694], [-1.97, 2.752, -7.906], [-3.897, 4.17, -7.894], [-13.703, 2.783, -7.846], [-5.842, 2.767, -7.852], [-9.801, 2.782, -7.829], [-0.03, 4.17, -7.884], [-17.67, 2.788, -7.821], [-11.755, 4.176, -7.852], [-7.815, 4.142, -7.829], [-15.68, 4.14, -7.792], [-11.757, 0.006, -5.881], [-7.829, 0.0, -5.879], [-3.909, -0.007, -5.903], [-0.017, -0.006, -5.898], [-15.685, 0.012, -5.864], [-13.714, 1.388, -5.885], [-9.793, 1.386, -5.877], [-5.862, 1.384, -5.886], [-1.962, 1.396, -5.906], [-17.659, 1.383, -5.874], [-9.802, 2.772, -3.921], [-5.881, 2.772, -3.921], [-1.96, 2.772, -3.921], [-17.643, 2.772, -3.921], [-13.722, 2.772, -3.921], [-11.762, 4.158, -3.921], [-7.841, 4.158, -3.921], [-3.921, 4.158, -3.921], [0.0, 4.158, -3.921], [-15.682, 4.158, -3.921], [-7.841, 0.0, -1.96], [-3.921, 0.0, -1.96], [0.0, 0.0, -1.96], [-15.682, 0.0, -1.96], [-11.762, 0.0, -1.96], [-9.802, 1.386, -1.96], [-5.881, 1.386, -1.96], [-1.96, 1.386, -1.96], [-17.643, 1.386, -1.96], [-13.722, 1.386, -1.96], [-5.881, 2.772, 0.0], [-1.96, 2.772, 0.0], [-17.643, 2.772, 0.0], [-13.722, 2.772, 0.0], [-9.802, 2.772, 0.0], [-7.841, 4.158, 0.0], [-3.921, 4.158, 0.0], [0.0, 4.158, 0.0], [-15.682, 4.158, 0.0], [-11.762, 4.158, 0.0], [-3.921, 0.0, 1.96], [0.0, 0.0, 1.96], [-15.682, 0.0, 1.96], [-11.762, 0.0, 1.96], [-7.841, 0.0, 1.96], [-5.881, 1.386, 1.96], [-1.96, 1.386, 1.96], [-17.643, 1.386, 1.96], [-13.722, 1.386, 1.96], [-9.802, 1.386, 1.96], [-1.96, 2.772, 3.921], [-17.643, 2.772, 3.921], [-13.722, 2.772, 3.921], [-9.802, 2.772, 3.921], [-5.881, 2.772, 3.921], [-3.921, 4.158, 3.921], [0.0, 4.158, 3.921], [-15.682, 4.158, 3.921], [-11.762, 4.158, 3.921], [-7.841, 4.158, 3.921], [-0.005, -0.003, 5.887], [-15.687, -0.008, 5.895], [-11.768, 0.007, 5.863], [-7.832, 0.001, 5.89], [-3.932, -0.005, 5.89], [-1.97, 1.383, 5.886], [-17.642, 1.38, 5.882], [-13.731, 1.386, 5.891], [-9.795, 1.38, 5.868], [-5.88, 1.395, 5.903], [-11.77, 4.147, 7.8], [-19.605, 4.134, 7.84], [-3.947, 4.165, 7.867], [-9.785, 2.787, 7.809], [-15.684, 4.156, 7.872], [-7.827, 4.172, 7.867], [-17.637, 2.753, 7.854], [-1.982, 2.771, 7.85], [-13.738, 2.767, 7.866], [-5.896, 2.762, 7.897], [-11.779, 5.611, 9.69], [-9.768, 1.352, 9.724], [-3.978, 5.591, 9.816], [-17.628, 1.319, 9.794], [-0.01, 5.526, 9.793], [-1.969, 1.351, 9.796], [-15.667, 5.498, 9.879], [-7.827, 5.513, 9.88], [-13.752, 1.395, 9.858], [-5.935, 1.432, 9.926], [-11.759, 4.128, 11.512], [-3.99, 4.06, 11.642], [-9.753, 2.867, 11.554], [-17.612, 2.791, 11.668], [-19.595, 4.125, 11.718], [-1.99, 2.756, 11.72], [-15.656, 4.166, 11.898], [-13.692, 2.772, 11.848], [-7.861, 4.265, 11.959], [-5.967, 2.748, 12.0], [-12.023, 5.29, 13.878], [-9.904, 1.834, 13.883], [-3.636, 4.887, 14.113], [-17.793, 1.912, 14.074], [-2.065, 1.963, 14.284], [-19.471, 4.876, 14.376], [-6.074, 2.024, 14.65], [-15.47, 4.668, 14.651], [-13.244, 2.394, 14.579], [-8.485, 4.636, 14.85], [-10.834, 3.448, 15.891], [-4.146, 3.264, 16.155], [-17.424, 3.498, 16.151], [-4.198, 0.792, 16.188], [-17.325, 0.41, 16.16], [-10.582, 0.417, 16.098], [-6.389, 4.774, 16.95], [-15.11, 1.928, 16.899], [-8.429, 2.026, 16.951], [-13.057, 4.799, 16.992], [-19.602, 4.755, 17.263], [-1.929, 1.962, 17.221], [-5.286, 2.002, 18.358], [-18.291, 1.948, 18.289], [-11.748, 1.939, 18.129], [-3.2, 4.762, 18.308], [-16.232, 4.706, 18.338], [-9.684, 4.672, 18.286], [-7.469, 3.378, 19.32], [-0.961, 3.28, 19.44], [-13.98, 3.331, 19.219], [-7.458, 0.515, 19.341], [-0.966, 0.627, 19.462], [-13.989, 0.528, 19.311], [-3.236, 1.973, 20.446], [-16.18, 1.956, 20.348], [-9.653, 1.905, 20.258], [-5.268, 4.748, 20.41], [-18.33, 4.735, 20.404], [-11.748, 4.694, 20.411]]}, "structure_relaxed_in_r2scan": {"lattice_angstrom": [[0.0, 5.545, 0.0], [-19.603, 0.0, 0.0], [-4.477, 2.783, 38.743]], "species": ["Sb", "Sb", "Sb", "Sb", "Sb", "Sb", "V", "V", "V", "V", "V", "V", "Sb", "Sb", "Sb", "Sb", "Sb", "Sb", "Sb", "Sb", "Ge", "Sb", "Ge", "Sb", "Si", "Si", "Si", "Ge", "Si", "Ge", "Si", "Ge", "Ge", "Si", "Si", "Si", "Ge", "Ge", "Ge", "Ge", "Si", "Si", "Si", "Ge", "Si", "Si", "Si", "Ge", "Si", "Ge", "Ge", "Ge", "Si", "Si", "Si", "Si", "Si", "Ge", "Ge", "Ge", "Ge", "Ge", "Si", "Si", "Si", "Si", "Si", "Ge", "Ge", "Ge", "Ge", "Ge", "Si", "Si", "Si", "Si", "Si", "Ge", "Ge", "Ge", "Ge", "Ge", "Si", "Si", "Si", "Si", "Si", "Ge", "Ge", "Ge", "Ge", "Ge", "Si", "Si", "Si", "Si", "Si", "Ge", "Ge", "Ge", "Ge", "Ge", "Si", "Si", "Si", "Si", "Si", "Ge", "Ge", "Ge", "Ge", "Ge", "Si", "Si", "Si", "Si", "Si", "Ge", "Ge", "Ge", "Ge", "Ge", "Ge", "Ge", "Ge", "Si", "Ge", "Ge", "Si", "Si", "Si", "Si", "Si", "Ge", "Si", "Ge", "Si", "Ge", "Si", "Si", "Ge", "Ge", "Ge", "Ge", "Si", "Si", "Ge", "Si", "Ge", "Si", "Ge", "Si", "Sb", "Sb", "Sb", "Sb", "Sb", "Sb", "Sb", "Sb", "Sb", "Sb", "V", "V", "V", "V", "V", "V", "Sb", "Sb", "Sb", "Sb", "Sb", "Sb", "Sb", "Sb", "Sb", "Sb", "Sb", "Sb", "V", "V", "V", "V", "V", "V", "Sb", "Sb", "Sb", "Sb", "Sb", "Sb"], "cartesian_positions_angstrom": [[-16.979, 1.965, -17.12], [-8.614, 4.771, -17.192], [-10.476, 1.974, -16.967], [-15.068, 4.761, -16.925], [-3.932, 1.976, -16.964], [-2.072, 4.762, -16.95], [-12.786, 0.584, -16.226], [-12.784, 3.382, -16.23], [-6.177, 3.47, -16.233], [-6.188, 0.456, -16.232], [-19.385, 0.67, -16.086], [-19.407, 3.336, -16.066], [-17.227, 4.724, -14.909], [-4.214, 4.77, -14.857], [-1.803, 1.972, -14.65], [-13.869, 1.974, -14.3], [-11.634, 4.771, -14.343], [-8.178, 4.672, -14.292], [-17.525, 1.95, -14.199], [-9.279, 1.884, -14.025], [-0.288, 4.88, -14.021], [-6.396, 1.916, -14.014], [-3.906, 4.22, -11.988], [-15.602, 4.454, -11.969], [-1.966, 2.74, -11.917], [-13.682, 2.723, -11.792], [-0.113, 4.161, -11.735], [-11.723, 4.11, -11.75], [-9.738, 2.77, -11.617], [-17.715, 2.847, -11.663], [-5.84, 2.85, -11.66], [-7.818, 4.183, -11.611], [-2.008, 1.408, -9.897], [-3.903, 5.488, -9.911], [-0.053, 5.568, -9.852], [-11.765, 5.542, -9.814], [-13.716, 1.389, -9.788], [-5.828, 1.36, -9.801], [-9.808, 1.362, -9.725], [-17.657, 1.352, -9.743], [-7.82, 5.607, -9.736], [-15.67, 5.571, -9.678], [-1.982, 2.756, -7.889], [-3.908, 4.174, -7.885], [-13.708, 2.785, -7.831], [-5.849, 2.769, -7.854], [-9.8, 2.786, -7.81], [-0.035, 4.165, -7.88], [-17.673, 2.782, -7.824], [-11.757, 4.169, -7.839], [-7.819, 4.148, -7.835], [-15.69, 4.137, -7.786], [-11.757, 0.006, -5.876], [-7.831, -0.002, -5.878], [-3.915, -0.006, -5.898], [-0.02, -0.008, -5.895], [-15.687, 0.01, -5.861], [-13.718, 1.387, -5.88], [-9.794, 1.386, -5.869], [-5.869, 1.388, -5.886], [-1.966, 1.396, -5.898], [-17.663, 1.381, -5.875], [-9.802, 2.772, -3.921], [-5.881, 2.772, -3.921], [-1.96, 2.772, -3.921], [-17.643, 2.772, -3.921], [-13.722, 2.772, -3.921], [-11.762, 4.158, -3.921], [-7.841, 4.158, -3.921], [-3.921, 4.158, -3.921], [0.0, 4.158, -3.921], [-15.682, 4.158, -3.921], [-7.841, 0.0, -1.96], [-3.921, 0.0, -1.96], [0.0, 0.0, -1.96], [-15.682, 0.0, -1.96], [-11.762, 0.0, -1.96], [-9.802, 1.386, -1.96], [-5.881, 1.386, -1.96], [-1.96, 1.386, -1.96], [-17.643, 1.386, -1.96], [-13.722, 1.386, -1.96], [-5.881, 2.772, 0.0], [-1.96, 2.772, 0.0], [-17.643, 2.772, 0.0], [-13.722, 2.772, 0.0], [-9.802, 2.772, 0.0], [-7.841, 4.158, 0.0], [-3.921, 4.158, 0.0], [0.0, 4.158, 0.0], [-15.682, 4.158, 0.0], [-11.762, 4.158, 0.0], [-3.921, 0.0, 1.96], [0.0, 0.0, 1.96], [-15.682, 0.0, 1.96], [-11.762, 0.0, 1.96], [-7.841, 0.0, 1.96], [-5.881, 1.386, 1.96], [-1.96, 1.386, 1.96], [-17.643, 1.386, 1.96], [-13.722, 1.386, 1.96], [-9.802, 1.386, 1.96], [-1.96, 2.772, 3.921], [-17.643, 2.772, 3.921], [-13.722, 2.772, 3.921], [-9.802, 2.772, 3.921], [-5.881, 2.772, 3.921], [-3.921, 4.158, 3.921], [0.0, 4.158, 3.921], [-15.682, 4.158, 3.921], [-11.762, 4.158, 3.921], [-7.841, 4.158, 3.921], [0.001, -0.01, 5.89], [-15.686, -0.015, 5.897], [-11.764, 0.0, 5.865], [-7.83, 0.006, 5.876], [-3.925, -0.006, 5.887], [-1.965, 1.382, 5.885], [-17.64, 1.378, 5.878], [-13.73, 1.378, 5.884], [-9.797, 1.382, 5.865], [-5.875, 1.394, 5.893], [-11.772, 4.145, 7.805], [-19.6, 4.127, 7.843], [-3.943, 4.171, 7.864], [-9.781, 2.79, 7.805], [-15.677, 4.144, 7.866], [-7.824, 4.174, 7.835], [-17.63, 2.742, 7.857], [-1.977, 2.774, 7.85], [-13.736, 2.759, 7.854], [-5.893, 2.772, 7.871], [-11.774, 5.628, 9.68], [-9.76, 1.353, 9.716], [-3.976, 5.622, 9.795], [-17.603, 1.299, 9.794], [-0.004, 5.542, 9.777], [-1.958, 1.354, 9.788], [-15.643, 5.48, 9.868], [-7.814, 5.528, 9.821], [-13.749, 1.394, 9.844], [-5.934, 1.456, 9.892], [-11.746, 4.143, 11.483], [-3.98, 4.07, 11.594], [-9.754, 2.891, 11.51], [-17.588, 2.808, 11.625], [-19.584, 4.112, 11.674], [-1.998, 2.753, 11.709], [-15.63, 4.193, 11.92], [-13.663, 2.767, 11.82], [-7.854, 4.3, 11.893], [-5.962, 2.752, 11.96], [-12.038, 5.128, 13.914], [-9.727, 1.915, 13.882], [-3.629, 4.864, 14.091], [-17.872, 1.967, 14.04], [-2.193, 1.944, 14.276], [-19.362, 4.908, 14.299], [-6.106, 2.039, 14.658], [-15.462, 4.73, 14.704], [-13.065, 2.278, 14.572], [-8.511, 4.664, 14.857], [-10.786, 3.421, 15.955], [-4.188, 3.301, 16.161], [-17.396, 3.476, 16.14], [-4.218, 0.766, 16.191], [-17.345, 0.508, 16.15], [-10.654, 0.561, 16.064], [-6.479, 4.784, 16.993], [-15.066, 2.0, 16.887], [-8.384, 1.979, 16.987], [-13.127, 4.815, 17.009], [-19.717, 4.78, 17.157], [-1.83, 1.977, 17.174], [-5.238, 2.022, 18.369], [-18.313, 1.991, 18.291], [-11.749, 1.996, 18.175], [-3.217, 4.78, 18.312], [-16.312, 4.758, 18.309], [-9.75, 4.731, 18.288], [-7.488, 3.415, 19.355], [-0.964, 3.332, 19.465], [-14.03, 3.369, 19.231], [-7.48, 0.572, 19.379], [-0.965, 0.657, 19.497], [-14.029, 0.604, 19.262], [-3.254, 2.001, 20.484], [-16.243, 1.994, 20.369], [-9.732, 1.98, 20.298], [-5.239, 4.784, 20.448], [-18.3, 4.768, 20.438], [-11.774, 4.764, 20.462]]}}, {"contact_face": "(101)", "contact_strains_percent": [2.4, -6.2], "area_angstrom2": 108.7, "formula": "Ge65Sb47Si65V23", "electron_barrier_eV": 0.7, "hole_barrier_eV": 0.33, "interface_energy_J_per_m2": 0.96, "k_mesh": [6, 2, 1], "largest_force_eV_per_angstrom": 0.072, "relaxation_settled": true, "thickest_mixed_layer_angstrom": 0.0, "contact_atoms": 70, "contact_atoms_over_3.6_angstrom_from_the_semiconductors": 48, "structure_from_the_learned_potential": {"lattice_angstrom": [[0.0, 5.545, 0.0], [-19.603, 0.0, 0.0], [7.998, 1.712, 39.074]], "species": ["Sb", "Sb", "Sb", "Sb", "V", "V", "V", "V", "Sb", "Sb", "Sb", "Sb", "Sb", "V", "V", "Sb", "Sb", "V", "Sb", "Sb", "Sb", "Sb", "Ge", "Si", "Si", "Ge", "Si", "Si", "Ge", "Si", "Ge", "Ge", "Ge", "Si", "Ge", "Ge", "Si", "Ge", "Ge", "Si", "Si", "Si", "Si", "Si", "Si", "Si", "Ge", "Ge", "Ge", "Si", "Ge", "Ge", "Si", "Si", "Si", "Si", "Si", "Ge", "Ge", "Ge", "Ge", "Ge", "Si", "Si", "Si", "Si", "Si", "Ge", "Ge", "Ge", "Ge", "Ge", "Si", "Si", "Si", "Si", "Si", "Ge", "Ge", "Ge", "Ge", "Ge", "Si", "Si", "Si", "Si", "Si", "Ge", "Ge", "Ge", "Ge", "Ge", "Si", "Si", "Si", "Si", "Si", "Ge", "Ge", "Ge", "Ge", "Ge", "Si", "Si", "Si", "Si", "Si", "Ge", "Ge", "Ge", "Ge", "Ge", "Si", "Si", "Si", "Si", "Si", "Ge", "Ge", "Ge", "Ge", "Ge", "Ge", "Ge", "Ge", "Ge", "Si", "Si", "Ge", "Si", "Si", "Si", "Si", "Si", "Ge", "Ge", "Si", "Ge", "Si", "Ge", "Si", "Ge", "Ge", "Ge", "Si", "Ge", "Si", "Si", "Si", "Si", "Ge", "Ge", "Sb", "Sb", "Sb", "Sb", "Sb", "Sb", "V", "V", "V", "V", "Sb", "Sb", "Sb", "Sb", "Sb", "Sb", "V", "V", "V", "V", "Sb", "Sb", "Sb", "Sb", "Sb", "Sb", "Sb", "Sb", "V", "V", "V", "V", "Sb", "Sb", "Sb", "Sb", "Sb", "Sb", "Sb", "Sb", "V", "V", "V", "V", "Sb", "Sb", "Sb", "Sb"], "cartesian_positions_angstrom": [[-2.127, 4.914, -16.691], [-11.971, 2.031, -16.619], [-7.025, 0.804, -16.614], [-16.895, 3.383, -16.41], [-4.752, 4.9, -16.344], [-19.505, 3.444, -16.209], [-9.667, 0.603, -16.22], [-14.635, 1.944, -16.02], [-13.965, 4.77, -15.643], [-3.97, 2.221, -15.757], [-8.949, 3.52, -15.71], [-18.679, 0.684, -15.537], [-6.35, 3.671, -14.554], [-0.941, 4.835, -14.296], [-10.526, 1.885, -14.267], [-1.456, 2.096, -14.226], [-11.432, 4.731, -14.176], [-5.775, 0.969, -14.196], [-16.42, 1.14, -13.795], [-13.186, 1.793, -13.713], [-3.567, 5.26, -13.632], [-8.323, 0.591, -13.481], [-19.528, 4.287, -12.016], [-5.946, 2.389, -11.989], [-17.529, 2.853, -11.936], [-15.752, 4.491, -11.911], [-9.934, 2.639, -11.898], [-1.821, 2.792, -11.695], [-7.937, 3.988, -11.707], [-13.796, 3.105, -11.62], [-11.714, 4.229, -11.529], [-3.998, 3.775, -11.559], [-17.627, 1.505, -9.886], [-19.489, 5.506, -9.916], [-1.902, 1.233, -9.869], [-5.908, 1.265, -9.833], [-15.706, 0.104, -9.816], [-9.757, 1.409, -9.812], [-13.776, 1.525, -9.776], [-3.931, 5.435, -9.818], [-7.871, 5.443, -9.783], [-11.779, 0.179, -9.722], [-1.931, 2.708, -7.919], [-5.876, 2.707, -7.881], [-17.637, 2.797, -7.866], [-9.802, 2.79, -7.853], [-19.589, 4.159, -7.906], [-15.702, 4.222, -7.856], [-11.764, 4.21, -7.838], [-13.742, 2.848, -7.802], [-3.902, 4.093, -7.838], [-7.822, 4.121, -7.801], [-11.762, 0.019, -5.865], [-7.834, 0.001, -5.874], [-3.904, -0.026, -5.894], [-0.001, -0.017, -5.912], [-15.694, 0.024, -5.874], [-13.727, 1.404, -5.878], [-9.799, 1.395, -5.889], [-5.864, 1.369, -5.885], [-1.947, 1.381, -5.901], [-17.652, 1.399, -5.899], [-9.802, 2.772, -3.921], [-5.881, 2.772, -3.921], [-1.96, 2.772, -3.921], [-17.643, 2.772, -3.921], [-13.722, 2.772, -3.921], [-11.762, 4.158, -3.921], [-7.841, 4.158, -3.921], [-3.921, 4.158, -3.921], [0.0, 4.158, -3.921], [-15.682, 4.158, -3.921], [-7.841, 0.0, -1.96], [-3.921, 0.0, -1.96], [0.0, 0.0, -1.96], [-15.682, 0.0, -1.96], [-11.762, 0.0, -1.96], [-9.802, 1.386, -1.96], [-5.881, 1.386, -1.96], [-1.96, 1.386, -1.96], [-17.643, 1.386, -1.96], [-13.722, 1.386, -1.96], [-5.881, 2.772, 0.0], [-1.96, 2.772, 0.0], [-17.643, 2.772, 0.0], [-13.722, 2.772, 0.0], [-9.802, 2.772, 0.0], [-7.841, 4.158, 0.0], [-3.921, 4.158, 0.0], [0.0, 4.158, 0.0], [-15.682, 4.158, 0.0], [-11.762, 4.158, 0.0], [-3.921, 0.0, 1.96], [0.0, 0.0, 1.96], [-15.682, 0.0, 1.96], [-11.762, 0.0, 1.96], [-7.841, 0.0, 1.96], [-5.881, 1.386, 1.96], [-1.96, 1.386, 1.96], [-17.643, 1.386, 1.96], [-13.722, 1.386, 1.96], [-9.802, 1.386, 1.96], [-1.96, 2.772, 3.921], [-17.643, 2.772, 3.921], [-13.722, 2.772, 3.921], [-9.802, 2.772, 3.921], [-5.881, 2.772, 3.921], [-3.921, 4.158, 3.921], [0.0, 4.158, 3.921], [-15.682, 4.158, 3.921], [-11.762, 4.158, 3.921], [-7.841, 4.158, 3.921], [-0.016, 0.002, 5.877], [-15.681, 0.017, 5.864], [-11.756, 0.001, 5.884], [-7.843, -0.013, 5.903], [-3.928, -0.019, 5.903], [-1.974, 1.386, 5.904], [-17.65, 1.392, 5.885], [-13.71, 1.39, 5.873], [-9.799, 1.386, 5.885], [-5.885, 1.38, 5.89], [-15.657, 4.17, 7.809], [-0.026, 4.155, 7.832], [-3.932, 4.122, 7.872], [-7.863, 4.147, 7.881], [-13.699, 2.789, 7.822], [-17.642, 2.808, 7.831], [-11.753, 4.194, 7.87], [-9.818, 2.776, 7.846], [-5.905, 2.738, 7.878], [-1.974, 2.73, 7.912], [-15.654, 0.062, 9.726], [-19.579, 5.581, 9.762], [-17.609, 1.378, 9.749], [-5.942, 1.273, 9.804], [-3.948, 5.49, 9.849], [-13.69, 1.442, 9.801], [-11.748, 5.583, 9.85], [-9.82, 1.448, 9.838], [-7.927, 5.504, 9.872], [-1.995, 1.324, 9.911], [-19.453, 3.937, 11.443], [-15.773, 4.166, 11.595], [-13.715, 2.997, 11.647], [-3.957, 3.932, 11.683], [-6.001, 2.684, 11.709], [-9.802, 2.828, 11.834], [-17.519, 2.532, 11.84], [-1.899, 2.714, 11.892], [-7.84, 4.239, 11.93], [-11.784, 4.41, 11.99], [-9.649, 0.767, 13.632], [-14.456, 1.668, 13.704], [-4.805, 4.989, 13.969], [-19.443, 3.508, 14.064], [-16.438, 4.797, 14.185], [-6.643, 2.105, 14.242], [-2.523, 3.382, 14.277], [-12.217, 0.387, 14.321], [-17.222, 2.018, 14.366], [-7.489, 4.955, 14.453], [-1.888, 0.595, 14.489], [-11.662, 3.204, 14.726], [-4.257, 2.036, 15.858], [-14.066, 4.678, 15.865], [-9.076, 3.324, 15.904], [-18.928, 0.571, 15.852], [-8.407, 0.665, 16.463], [-3.518, 4.84, 16.442], [-13.311, 1.964, 16.465], [-18.205, 3.454, 16.487], [-11.036, 0.506, 16.786], [-15.95, 1.964, 16.761], [-1.276, 3.348, 16.807], [-6.155, 4.773, 16.875], [-6.801, 2.214, 18.177], [-1.914, 0.833, 18.129], [-16.588, 5.01, 18.106], [-11.684, 3.569, 18.148], [-9.442, 2.18, 18.658], [-4.553, 0.763, 18.614], [-19.264, 4.942, 18.558], [-14.33, 3.516, 18.52], [-8.729, 4.944, 19.0], [-3.845, 3.552, 18.966], [-18.536, 2.169, 18.911], [-13.594, 0.763, 18.935], [-6.295, 4.991, 20.436], [-1.365, 3.612, 20.329], [-16.059, 2.273, 20.27], [-11.13, 0.82, 20.378], [-10.416, 3.58, 20.713], [-5.561, 2.208, 20.752], [-0.654, 0.834, 20.666], [-15.337, 5.058, 20.685], [-8.204, 2.121, 21.315], [-3.319, 0.767, 21.197], [-17.987, 4.986, 21.088], [-13.067, 3.581, 21.126]]}, "structure_relaxed_in_r2scan": {"lattice_angstrom": [[0.0, 5.545, 0.0], [-19.603, 0.0, 0.0], [8.104, 1.723, 38.949]], "species": ["Sb", "Sb", "Sb", "Sb", "V", "V", "V", "V", "Sb", "Sb", "Sb", "Sb", "Sb", "V", "V", "Sb", "Sb", "V", "Sb", "Sb", "Sb", "Sb", "Ge", "Si", "Si", "Ge", "Si", "Si", "Ge", "Si", "Ge", "Ge", "Ge", "Si", "Ge", "Ge", "Si", "Ge", "Ge", "Si", "Si", "Si", "Si", "Si", "Si", "Si", "Ge", "Ge", "Ge", "Si", "Ge", "Ge", "Si", "Si", "Si", "Si", "Si", "Ge", "Ge", "Ge", "Ge", "Ge", "Si", "Si", "Si", "Si", "Si", "Ge", "Ge", "Ge", "Ge", "Ge", "Si", "Si", "Si", "Si", "Si", "Ge", "Ge", "Ge", "Ge", "Ge", "Si", "Si", "Si", "Si", "Si", "Ge", "Ge", "Ge", "Ge", "Ge", "Si", "Si", "Si", "Si", "Si", "Ge", "Ge", "Ge", "Ge", "Ge", "Si", "Si", "Si", "Si", "Si", "Ge", "Ge", "Ge", "Ge", "Ge", "Si", "Si", "Si", "Si", "Si", "Ge", "Ge", "Ge", "Ge", "Ge", "Ge", "Ge", "Ge", "Ge", "Si", "Si", "Ge", "Si", "Si", "Si", "Si", "Si", "Ge", "Ge", "Si", "Ge", "Si", "Ge", "Si", "Ge", "Ge", "Ge", "Si", "Ge", "Si", "Si", "Si", "Si", "Ge", "Ge", "Sb", "Sb", "Sb", "Sb", "Sb", "Sb", "V", "V", "V", "V", "Sb", "Sb", "Sb", "Sb", "Sb", "Sb", "V", "V", "V", "V", "Sb", "Sb", "Sb", "Sb", "Sb", "Sb", "Sb", "Sb", "V", "V", "V", "V", "Sb", "Sb", "Sb", "Sb", "Sb", "Sb", "Sb", "Sb", "V", "V", "V", "V", "Sb", "Sb", "Sb", "Sb"], "cartesian_positions_angstrom": [[-2.146, 4.832, -16.635], [-11.989, 1.956, -16.564], [-7.051, 0.697, -16.6], [-16.915, 3.293, -16.406], [-4.776, 4.802, -16.323], [-19.542, 3.344, -16.184], [-9.689, 0.466, -16.193], [-14.646, 1.847, -15.986], [-13.989, 4.671, -15.639], [-3.977, 2.144, -15.684], [-8.957, 3.358, -15.663], [-18.701, 0.49, -15.542], [-6.348, 3.566, -14.531], [-1.013, 4.778, -14.208], [-10.583, 1.753, -14.188], [-1.423, 2.031, -14.197], [-11.438, 4.591, -14.239], [-5.84, 0.84, -14.168], [-16.47, 1.028, -13.709], [-13.266, 1.638, -13.627], [-3.618, 5.216, -13.605], [-8.369, 0.489, -13.482], [-19.551, 4.235, -11.938], [-5.969, 2.327, -11.97], [-17.574, 2.791, -11.874], [-15.819, 4.458, -11.853], [-9.97, 2.631, -11.87], [-1.862, 2.766, -11.665], [-7.948, 3.926, -11.648], [-13.806, 3.145, -11.649], [-11.718, 4.243, -11.522], [-4.047, 3.735, -11.511], [-17.641, 1.486, -9.82], [-19.497, 5.485, -9.859], [-1.915, 1.21, -9.844], [-5.918, 1.259, -9.794], [-15.704, 0.117, -9.783], [-9.755, 1.402, -9.785], [-13.784, 1.561, -9.788], [-3.944, 5.42, -9.794], [-7.874, 5.426, -9.759], [-11.796, 0.195, -9.72], [-1.936, 2.705, -7.903], [-5.881, 2.708, -7.857], [-17.635, 2.809, -7.834], [-9.801, 2.795, -7.841], [-19.597, 4.146, -7.866], [-15.694, 4.223, -7.838], [-11.769, 4.206, -7.839], [-13.743, 2.851, -7.797], [-3.909, 4.084, -7.819], [-7.828, 4.119, -7.777], [-11.762, 0.018, -5.868], [-7.836, 0.007, -5.866], [-3.905, -0.025, -5.887], [0.0, -0.011, -5.897], [-15.689, 0.03, -5.868], [-13.723, 1.405, -5.877], [-9.805, 1.396, -5.884], [-5.866, 1.366, -5.873], [-1.95, 1.376, -5.891], [-17.649, 1.397, -5.886], [-9.802, 2.772, -3.921], [-5.881, 2.772, -3.921], [-1.96, 2.772, -3.921], [-17.643, 2.772, -3.921], [-13.722, 2.772, -3.921], [-11.762, 4.158, -3.921], [-7.841, 4.158, -3.921], [-3.921, 4.158, -3.921], [0.0, 4.158, -3.921], [-15.682, 4.158, -3.921], [-7.841, 0.0, -1.96], [-3.921, 0.0, -1.96], [0.0, 0.0, -1.96], [-15.682, 0.0, -1.96], [-11.762, 0.0, -1.96], [-9.802, 1.386, -1.96], [-5.881, 1.386, -1.96], [-1.96, 1.386, -1.96], [-17.643, 1.386, -1.96], [-13.722, 1.386, -1.96], [-5.881, 2.772, 0.0], [-1.96, 2.772, 0.0], [-17.643, 2.772, 0.0], [-13.722, 2.772, 0.0], [-9.802, 2.772, 0.0], [-7.841, 4.158, 0.0], [-3.921, 4.158, 0.0], [0.0, 4.158, 0.0], [-15.682, 4.158, 0.0], [-11.762, 4.158, 0.0], [-3.921, 0.0, 1.96], [0.0, 0.0, 1.96], [-15.682, 0.0, 1.96], [-11.762, 0.0, 1.96], [-7.841, 0.0, 1.96], [-5.881, 1.386, 1.96], [-1.96, 1.386, 1.96], [-17.643, 1.386, 1.96], [-13.722, 1.386, 1.96], [-9.802, 1.386, 1.96], [-1.96, 2.772, 3.921], [-17.643, 2.772, 3.921], [-13.722, 2.772, 3.921], [-9.802, 2.772, 3.921], [-5.881, 2.772, 3.921], [-3.921, 4.158, 3.921], [0.0, 4.158, 3.921], [-15.682, 4.158, 3.921], [-11.762, 4.158, 3.921], [-7.841, 4.158, 3.921], [-0.013, 0.012, 5.864], [-15.679, 0.019, 5.862], [-11.76, 0.002, 5.876], [-7.849, -0.007, 5.895], [-3.931, -0.008, 5.892], [-1.974, 1.385, 5.894], [-17.648, 1.396, 5.88], [-13.712, 1.391, 5.871], [-9.807, 1.387, 5.884], [-5.892, 1.383, 5.886], [-15.656, 4.166, 7.802], [-0.028, 4.163, 7.807], [-3.932, 4.124, 7.852], [-7.874, 4.153, 7.867], [-13.703, 2.788, 7.815], [-17.643, 2.824, 7.812], [-11.764, 4.193, 7.854], [-9.826, 2.782, 7.837], [-5.91, 2.758, 7.857], [-1.971, 2.749, 7.883], [-15.672, 0.069, 9.708], [-19.57, 5.601, 9.721], [-17.612, 1.403, 9.713], [-5.94, 1.28, 9.766], [-3.938, 5.516, 9.806], [-13.712, 1.447, 9.796], [-11.765, 5.583, 9.825], [-9.836, 1.452, 9.83], [-7.93, 5.515, 9.846], [-1.988, 1.35, 9.879], [-19.412, 3.978, 11.422], [-15.795, 4.169, 11.576], [-13.72, 3.014, 11.627], [-3.951, 3.929, 11.614], [-5.984, 2.679, 11.669], [-9.812, 2.853, 11.809], [-17.515, 2.513, 11.814], [-1.873, 2.769, 11.828], [-7.821, 4.239, 11.904], [-11.807, 4.451, 11.983], [-9.636, 0.807, 13.67], [-14.447, 1.686, 13.718], [-4.8, 4.92, 13.958], [-19.43, 3.492, 14.021], [-16.464, 4.807, 14.202], [-6.651, 2.1, 14.222], [-2.497, 3.434, 14.267], [-12.19, 0.49, 14.382], [-17.202, 2.03, 14.365], [-7.468, 4.95, 14.41], [-1.889, 0.609, 14.463], [-11.686, 3.247, 14.695], [-4.248, 2.023, 15.792], [-14.071, 4.665, 15.842], [-9.093, 3.36, 15.898], [-18.928, 0.599, 15.832], [-8.398, 0.707, 16.47], [-3.489, 4.847, 16.432], [-13.288, 1.968, 16.463], [-18.165, 3.469, 16.449], [-11.018, 0.527, 16.81], [-15.921, 1.951, 16.741], [-1.24, 3.352, 16.787], [-6.144, 4.771, 16.843], [-6.756, 2.217, 18.118], [-1.863, 0.838, 18.077], [-16.535, 5.001, 18.066], [-11.628, 3.566, 18.116], [-9.397, 2.133, 18.615], [-4.514, 0.749, 18.569], [-19.217, 4.909, 18.509], [-14.296, 3.496, 18.512], [-8.676, 4.887, 18.941], [-3.797, 3.512, 18.899], [-18.473, 2.126, 18.846], [-13.551, 0.716, 18.889], [-6.243, 4.965, 20.366], [-1.336, 3.578, 20.276], [-16.016, 2.223, 20.232], [-11.096, 0.772, 20.332], [-10.381, 3.551, 20.665], [-5.514, 2.182, 20.706], [-0.6, 0.788, 20.596], [-15.284, 4.989, 20.607], [-8.162, 2.055, 21.237], [-3.281, 0.692, 21.123], [-17.948, 4.909, 21.018], [-13.03, 3.5, 21.069]]}}], "notes_on_the_results": {"notes": ["in 1 of its 4 cells the two crystals have mixed, so the interface isn't abrupt: the barrier there is that of the mixed layer found, and not of the contact's own crystal and face, and the interface energy includes the heat of that reaction, as far as this thin cell and short search let it go"]}, "run_times": ["structure search with the learned potential PET-MAD, 6 runs (156 to 202 atoms): 791 to 1,315 s each on 16 vCPUs (AMD EPYC, Intel Xeon).", "r²SCAN relaxation in our DFT code, 3 runs (156 to 192 atoms): 157 to 512 s each on 16 vCPUs (AMD EPYC).", "r²SCAN single point in our DFT code (156 atoms): 694 s on 16 vCPUs (AMD EPYC).", "r²SCAN single point in our DFT code (158 atoms): 198 s on 16 vCPUs (AMD EPYC).", "r²SCAN single point in our DFT code, 2 runs (192 to 200 atoms): 204 to 272 s each on 60 vCPUs (AMD EPYC, Intel Xeon).", "r²SCAN relaxation in our DFT code (200 atoms): 647 s on 60 vCPUs (AMD EPYC)."]}